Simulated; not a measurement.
{"formula": "Ti6CoNi2", "space_group": "Amm2", "property": "relaxed structure and formation energy", "method": {"name": "r²SCAN", "program": "dft", "known_error": "On alloys and other crystals with few anions or none in our tests, it missed measured formation enthalpies by 0.05 eV per atom and volumes by 1.5% on average. Its competing phases and elements may have used any of our builds. Put on one zero, their energies agreed within 0.13 meV per atom in nine of ten, but about one magnetic run in fifty ended in another state."}, "notes": ["A learned potential took the relaxation's first steps, and DFT finished it. No distortion of lower symmetry was looked for, except any that an order of spins or orbitals brings, so the crystal may be unstable against one.", "The hull is built from a list of measured and predicted phases of these elements, in the same method. Most of those were relaxed by a learned potential and then loosely by DFT, which in a few left the potential's cell as it was.", "In our tests the cohesive energies of 22 transition metals missed by 0.4 eV per atom on average, and a compound carries its elements' errors in proportion.", "The states at the Fermi level are averaged over about 0.1 eV.", "A label such as Ti1 counts that element's sites, in the structure's order.", "The formation energy is relative to ω-Ti (lower in r²SCAN than its usual form), ferromagnetic fcc Co (lower in r²SCAN than its usual form) and ferromagnetic fcc Ni.", "Our list of phases has no other structure of this formula, so none was compared.", "r²SCAN puts the magnetic metals Cr, Fe and Co too low in energy beside many of their compounds, so one that has been made can seem unstable, most of all where that element is among its competing phases. In our tests, the formation energies of CoSb, Co₂P, Zr₂Co, HfCo₂, FeGe, FeSi and Cr₃Si lay about 0.1 to 0.2 eV per atom above measured ones, but those of Pt's alloys with Cr or Fe (CrPt₃, FePt, FePt₃ and Fe₃Pt) lay about as far below."], "structure": {"cell": {"a": 4.054, "b": 11.648, "c": 5.737}, "sites": [["Ti", "2a", 0, 0, 0], ["Ti", "2b", 0.5, 0, 0.33], ["Ti", "4d", 0, 0.1926, 0.395], ["Ti", "4e", 0.5, 0.1277, 0.7523], ["Co", "2a", 0, 0, 0.57], ["Ni", "4e", 0.5, 0.1783, 0.1375]], "relaxed_in": "r²SCAN", "before_relaxation": {"source": "a calculated one from the Alexandria database", "space_group": "Amm2", "cell": {"a": 4.046, "b": 11.756, "c": 5.784}, "sites": [["Ti", "2a", 0, 0, 0], ["Ti", "2b", 0.5, 0, 0.3269], ["Ti", "4d", 0, 0.1938, 0.3933], ["Ti", "4e", 0.5, 0.1261, 0.7495], ["Co", "2a", 0, 0, 0.5661], ["Ni", "4e", 0.5, 0.1791, 0.1345]]}}, "values": {"formation_energy_eV_per_atom": -0.195, "energy_above_hull_meV_per_atom": 83, "cohesive_energy_eV_per_atom": 4.88, "band_gap_eV": 0.0, "states_at_fermi_level_per_eV_per_atom": 0.63, "unenhanced_sommerfeld_coefficient_mJ_per_K2_per_mol_of_atoms": 1.47, "density_g_per_cm3": 5.68, "volume_Å3_per_atom": 15.05, "magnetic_order": "none", "dimensions_of_bonding": 3, "is_polar": true, "nearest_neighbours_Å": {"Ti–Ni": 2.29, "Ti–Co": 2.45}, "neighbours": {"Ti1": "1 Co at 2.47 Å, 8 Ti (2 at 2.77, 4 at 2.89 and 2 at 3.19 Å) and 4 Ni at 3.01 Å", "Ti2": "2 Ni at 2.35 Å, 2 Co at 2.45 Å and 8 Ti (2 at 2.77, 2 at 2.84 and 4 at 3.05 Å)", "Ti3": "1 Co at 2.46 Å, 4 Ni (2 at 2.51 and 2 at 2.88 Å) and 9 Ti at 2.98 to 3.19 Å", "Ti4": "2 Ni at 2.29 and 2.35 Å (91° apart), 2 Co at 2.72 Å and 8 Ti at 2.84 to 3.03 Å [distorted cuboctahedron]", "Co": "9 Ti at 2.45 to 2.72 Å", "Ni": "9 Ti (5 at 2.29 to 2.51 and 4 at 2.88 to 3.01 Å)"}, "shortest_distances_of_other_pairs_Å": {"Ni–Ni": 3.32, "Co–Ni": 3.82}, "lowest_mixture_of_other_formulas": [{"formula": "Ti2Ni", "space_group": "Fd-3m", "share_of_atoms": 0.667, "formation_energy_eV_per_atom": -0.28, "structure_is_from": "the Materials Project"}, {"formula": "TiCo", "space_group": "Pm-3m", "share_of_atoms": 0.222, "formation_energy_eV_per_atom": -0.408, "structure_is_from": "the Materials Project"}, {"formula": "Ti", "share_of_atoms": 0.111}], "energy_above_that_mixture_meV_per_atom": 83}, "notes_on_the_results": {"notes": ["No lower state came from starting with parallel or opposed spins. The first, coarse run had moments, which died in the relaxation."]}, "run_times": {"relaxation_and_ground_state": ["The learned potential PET-OMat, first guess at the structure, which DFT may not use (9 atoms): 11 s on 4 vCPUs (AMD EPYC).", "r²SCAN single point, 7 runs (9 atoms): from 34 s (320 k-points, light settings) to 83 s (320 k-points, spin-polarised, light settings) on 4 vCPUs (Intel Xeon), summing to 6.8 min.", "r²SCAN single point, 4 runs (18 atoms, spin-polarised, light settings): from 37 s to 79 s (both of those: 192 k-points) on 16 vCPUs, summing to 4.0 min.", "r²SCAN relaxation, 2 runs (9 atoms, 280 k-points, spin-polarised, 9 steps): 54 to 79 s each on 16 vCPUs (Intel Xeon).", "r²SCAN single point with band energies (9 atoms, 320 k-points, bands at 257 k-points): 19 s on 16 vCPUs (Intel Xeon).", "Together these used 2.2 vCPU-hours."]}}